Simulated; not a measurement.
{"formula": "Rb(O2)4F6", "space_group": "P-1", "property": "altermagnetism and spin splitting", "method": {"name": "r²SCAN+rVV10", "program": "dft", "known_error": "Its classing of a given order agreed with a second analysis for all 137 antiferromagnets in our tests, so it is as sure as the calculated order and structure."}, "notes": ["The remaining notes are on the crystal's structure and ground state.", "Where the moments lie on non-metals, the gap in r²SCAN+rVV10 can be far narrower than a hybrid functional's.", "r²SCAN+rVV10 can choose the wrong magnetic order, or give one to a crystal that really has none."], "values": {"is_altermagnet": false, "largest_spin_moment_within_a_sphere_μB": 0.47}, "structure": {"cell": {"a": 5.139, "b": 5.466, "c": 7.891, "alpha": 80.43, "beta": 76.89, "gamma": 84.73}, "sites": [["Rb", "1a", 0, 0, 0], ["O", "2i", 0.0002, 0.746, 0.5779], ["O", "2i", 0.2325, 0.759, 0.5445], ["O", "2i", 0.4583, 0.5186, 0.2485], ["O", "2i", 0.4602, 0.3207, 0.863], ["F", "2i", 0.1235, 0.2404, 0.6105], ["F", "2i", 0.0794, 0.4663, 0.102], ["F", "2i", 0.4281, 0.9726, 0.1941]], "relaxed_in": "r²SCAN+rVV10", "starting_structure": "a calculated one from the Alexandria database"}, "ground_state": {"method": "r²SCAN+rVV10", "program": "dft", "energy_above_hull_meV_per_atom": 22, "magnetic_order": "antiferromagnetic"}, "notes_on_the_results": {"notes": ["In the calculated order, spins are parallel out to 1.93 Å, and opposed in all of the F2–O3 pairs at 2.54 Å and in all of the F2–O1 pairs at 2.56 Å. That leaves out the F atoms with smaller moments. An element's sites are numbered as they come in the structure. The real crystal's pattern can be another.", "It isn't an altermagnet, since a translation takes one spin's atoms to the other's, which makes the two spins' bands the same at every k-point. None of the orders that were searched is one."]}}